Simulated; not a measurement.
{"formula": "ScTi3Zn4", "space_group": "P4/mmm", "property": "altermagnetism and spin splitting", "method": {"name": "r²SCAN", "program": "dft", "known_error": "Its classing of a given order agreed with a second analysis for all 137 antiferromagnets in our tests, so it is as sure as the calculated order and structure."}, "notes": ["The remaining notes are on the crystal's structure and ground state.", "r²SCAN can give a metal moments that are too large, or that the real one lacks, and can choose the wrong order."], "caution": "The crystal's structure or ground state is in some doubt; see the notes after the results.", "values": {"is_altermagnet": false, "largest_spin_moment_within_a_sphere_μB": 1.03}, "structure": {"cell": {"a": 4.528, "c": 6.316}, "sites": [["Sc", "1a", 0, 0, 0], ["Ti", "1b", 0, 0, 0.5], ["Ti", "1c", 0.5, 0.5, 0], ["Ti", "1d", 0.5, 0.5, 0.5], ["Zn", "4i", 0, 0.5, 0.2602]], "relaxed_in": "r²SCAN", "starting_structure": "a calculated one from the Alexandria database"}, "ground_state": {"method": "r²SCAN", "program": "dft", "energy_above_hull_meV_per_atom": 37, "magnetic_order": "antiferromagnetic"}, "notes_on_the_results": {"notes": ["In the calculated order, spins are parallel out to 3.16 Å, and opposed in half of the Ti1–Ti3 pairs at 3.20 Å and in half of the Ti1–Ti2 pairs at 4.50 Å. An element's sites are numbered as they come in the structure. The real crystal's pattern can be another.", "It isn't an altermagnet, since a translation takes one spin's atoms to the other's, which makes the two spins' bands the same at every k-point. None of the orders that were searched is one.", "The remaining notes are on the crystal's structure and ground state.", "In its magnetic order, a distortion strains the crystal by up to 1.6%, which is averaged out in the structure that is given."]}}